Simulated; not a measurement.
{"formula": "NiCrSe4", "space_group": "C2/m", "property": "one free layer's structure and bands, and the energy to peel it off the crystal", "method": {"name": "r²SCAN+rVV10", "program": "dft", "known_error": "Layers with moments or a Hubbard U are all but untested against measurement, and in our tests of r²SCAN+rVV10 on others its exfoliation energies lay within the wide scatter of measurements for three crystals and 35% under the one measurement for a fourth, and of gapless layers only graphene has been compared, whose work function it put 0.3 eV too low."}, "notes": ["Energies are for each Å² that the layer has in the crystal.", "The layer's values leave out spin–orbit coupling.", "The free layer keeps the order of spins that it has within the crystal, and no other was tried.", "r²SCAN can give a metal moments that the real one lacks, so the layer's may be false, and so may the bands that it has with them.", "The shortest contact between the crystal's layers is Se–Se.", "The layer was relaxed with about 14 Å of vacuum between its images, keeping its symmetry, and wasn't tested for distortions or unstable vibrations. Its cell is converged to about 0.3% by its stress, with any steps made between relaxations in fixed cells.", "The space group and the ground state are the bulk crystal's, as are the sizes of the errors in the later notes, though their warnings about the method hold for the layer too.", "The remaining notes are on the crystal's structure and ground state.", "Without a U, r²SCAN+rVV10 can turn an insulating sulfide or selenide with moments into a metal, as r²SCAN did GaV₄S₈ in our tests, though most such metals had no gap in HSE06 either.", "r²SCAN+rVV10 can give a metal moments that are too large, or that the real one lacks, and can choose the wrong order."], "caution": "Some of these results are doubtful; see the notes after them.", "values": {"exfoliation_energy_meV_per_Å2": 25.0, "exfoliation_energy_meV_per_atom": 91, "exfoliation_energy_without_relaxing_the_layer_meV_per_Å2": 33.2, "exfoliation_energy_from_a_better_stacking_meV_per_Å2": 26.7, "layer_band_gap_eV": 0.0, "layer_states_at_fermi_level_per_eV_per_atom": 0.28, "layer_work_function_eV": 5.75, "layer_magnetic_order": "antiferromagnetic", "layer_thickness_between_outermost_nuclei_Å": 2.93, "layer_strain_when_freed_percent": {"least": -3.6, "greatest": -3.5}, "layer_spacing_in_the_crystal_Å": 5.4, "shortest_contact_between_layers_Å": 3.35}, "structure": {"free_layer": {"layer_group_in_its_standard_setting": "p2/m11", "cell": {"a": 3.403, "b": 11.874, "gamma": 90.0}, "columns": ["element", "x", "y", "height_Å", "moment_within_its_sphere_μB"], "atoms": [["Ni", 0.0, 0.0, 0.0, 0.0], ["Ni", 0.0, 0.5, 0.0, 0.0], ["Cr", 0.5, 0.25, 0.0, 2.67], ["Cr", 0.5, 0.75, 0.0, -2.67], ["Se", 0.0, 0.339, -1.463, -0.12], ["Se", 0.0, 0.839, -1.463, 0.12], ["Se", 0.5, 0.0768, -1.385, -0.03], ["Se", 0.5, 0.5768, -1.385, 0.03], ["Se", 0.5, 0.4232, 1.385, -0.03], ["Se", 0.5, 0.9232, 1.385, 0.03], ["Se", 0.0, 0.161, 1.463, -0.12], ["Se", 0.0, 0.661, 1.463, 0.12]], "relaxed_in": "r²SCAN+rVV10"}, "bulk_crystal": {"cell": {"a": 12.417, "b": 3.531, "c": 6.151, "beta": 119.59}, "sites": [["Ni", "2a", 0, 0, 0], ["Cr", "2d", 0, 0.5, 0.5], ["Se", "4i", 0.125, 0, 0.4492], ["Se", "4i", 0.38, 0, 0.0364]], "relaxed_in": "r²SCAN+rVV10", "starting_structure": "a calculated one from the Alexandria database"}}, "ground_state": {"method": "r²SCAN+rVV10", "program": "dft", "energy_above_hull_meV_per_atom": 51, "magnetic_order": "antiferromagnetic"}, "notes_on_the_results": {"notes": ["By an estimate from runs of rigid layers, the crystal would gain 1.6 meV/Å² by sliding its layers to another stacking.", "The cell given is the layer's magnetic one, with 2 times the area of its chemical cell.", "The layer's energy falls unusually far as it relaxes. That may mean that its electrons have settled in another state than the crystal's, and then its values are false."]}, "run_times": {"this_property": ["r²SCAN+rVV10 single point, 11 runs (12 atoms, spin-polarised): from 30 s (80 k-points, cell with vacuum) to 2.6 min (1,040 k-points) on 16 vCPUs, summing to 20 min.", "r²SCAN+rVV10 relaxation in a fixed cell, 5 runs (12 atoms, 80 k-points, spin-polarised, cell with vacuum): from 37 s (5 steps) to 51 s (4 steps) on 16 vCPUs (Intel Xeon), summing to 3.8 min.", "r²SCAN+rVV10 single point with band energies (12 atoms, 80 k-points, bands at 124 k-points, spin-polarised, cell with vacuum): 45 s on 16 vCPUs (Intel Xeon).", "Together these used 6.6 vCPU-hours."]}}